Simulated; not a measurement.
{"formula": "BiSbTe3", "space_group": "P2/m", "property": "Seebeck coefficient against doping and temperature", "of": {"carriers": "holes"}, "method": {"name": "Boltzmann equation at a constant relaxation time, on r²SCAN's bands with spin–orbit coupling and without rVV10", "program": "The DFT code and BoltzTraP2 26.3.1", "known_error": "In our tests on six undoped semimetals at 300 K, it had the wrong sign in four, and missed the measured coefficients by 9 to 177 μV/K. In later tests with the DFT code on ScAs and WSi₂, whose bands overlap by over 1 eV, it had the right signs, and missed their small coefficients by up to 7 μV/K. In our tests on 18 doped crystals with gaps under 1 eV in r²SCAN, it missed 76 measured coefficients by 24 μV/K in the median, and nine in ten by under 100. Our checks add no k-points between the lines that a note describes, so a value can occasionally be off by several times what they show, above all where many bands cross near an edge, as in a supercell."}, "notes": ["Each mass is that of one parabolic band with as many holes and the same conductivity or Seebeck coefficient. Those are of the holes alone, and count the undoped crystal's own among them.", "The values without an axis are for grains of all orientations side by side. In so low a symmetry the axes are the conductivity's principal ones, which are found anew at each doping and temperature.", "While one sign of carrier conducts, the coefficient depends on how the relaxation time changes with energy, and not on its length. The second set of values has scattering in proportion to the density of states, which in doped crystals missed measurements by more, nearly always falling short, and sometimes had the wrong sign.", "The highest power factor is sought among the dopings of 10¹⁷ to 10²¹ per cm³ that give the coefficient the carriers' own sign, and leave the Fermi level within 0.5 eV of the gap.", "Doping only moves the Fermi level in the static crystal's bands, which is crude at 10²¹ per cm³. Phonon drag and polarons are left out, and whether the crystal can be so doped or so heated isn't calculated.", "The remaining notes are on the crystal's structure and ground state.", "The ground state's two gaps alone don't show whether spin–orbit coupling has inverted the bands.", "Without spin–orbit coupling, the gap in r²SCAN+rVV10 of a compound of Pb, Bi or Po can be far wider than the real one, as it is in PbTe and Bi₂Te₃.", "With spin–orbit coupling a gap in r²SCAN+rVV10 is usually too narrow, unless the bands are inverted, so it needn't be nearer the real one than the gap without."], "caution": "Some of these results are doubtful; see the notes after them.", "structure": {"cell": {"a": 7.521, "b": 4.338, "c": 10.715, "beta": 103.49}, "sites": [["Bi", "2m", 0.3964, 0, 0.1946], ["Sb", "2n", 0.1015, 0.5, 0.8087], ["Te", "1a", 0, 0, 0], ["Te", "1e", 0.5, 0.5, 0], ["Te", "2m", 0.207, 0, 0.6467], ["Te", "2n", 0.2762, 0.5, 0.3593]], "relaxed_in": "r²SCAN+rVV10", "starting_structure": "an ordered model of a disordered alloy, made by putting other elements into a structure from the Materials Project or the Crystallography Open Database and relaxing it with the learned potential PET-OMat"}, "values": {"net_doping_per_cm3": [1e+18, 1e+19, 1e+20, 1e+21], "seebeck_coefficient_microvolt_per_K": {"300 K": [181, 272, 120, 33], "600 K": [54, 115, 181, 66], "900 K": [32, 51, 161, 99]}, "seebeck_coefficient_with_scattering_by_density_of_states_microvolt_per_K": {"300 K": [-18, 164, 61, -18], "600 K": [-93, -60, 84, -4], "900 K": [-90, -85, -10, 15]}, "seebeck_coefficient_by_axis_microvolt_per_K": {"best conducting": {"300 K": [151, 268, 118, 32], "600 K": [25, 88, 175, 65], "900 K": [6, 25, 141, 99]}, "second": {"300 K": [158, 270, 120, 29], "600 K": [29, 92, 178, 60], "900 K": [10, 29, 148, 90]}, "third": {"300 K": [326, 283, 126, 40], "600 K": [232, 256, 201, 78], "900 K": [186, 200, 228, 114]}}, "conductivity_over_relaxation_time_1e18_per_ohm_m_s": {"300 K": [0.52, 1.8, 14, 59], "600 K": [3.3, 3.5, 11, 56], "900 K": [7.4, 7.4, 11, 50]}, "conductivity_over_relaxation_time_by_axis_1e18_per_ohm_m_s": {"best conducting": {"300 K": [0.67, 2.2, 17, 68], "600 K": [4.4, 4.6, 13, 64], "900 K": [9.7, 9.7, 13, 58]}, "second": {"300 K": [0.64, 2.1, 16, 68], "600 K": [4.2, 4.4, 13, 63], "900 K": [9.5, 9.5, 13, 56]}, "third": {"300 K": [0.24, 1.0, 7.9, 42], "600 K": [1.3, 1.6, 6.5, 39], "900 K": [2.9, 3.1, 6.1, 36]}}, "undoped_seebeck_coefficient_microvolt_per_K": {"300 K": 88, "600 K": 46, "900 K": 29}, "undoped_seebeck_coefficient_with_scattering_by_density_of_states_microvolt_per_K": {"300 K": -84, "600 K": -96, "900 K": -91}, "undoped_seebeck_coefficient_by_axis_microvolt_per_K": {"best conducting": {"300 K": 54, "600 K": 18, "900 K": 4}, "second": {"300 K": 60, "600 K": 21, "900 K": 8}, "third": {"300 K": 288, "600 K": 228, "900 K": 184}}, "undoped_conductivity_over_relaxation_time_1e18_per_ohm_m_s": {"300 K": 0.47, "600 K": 3.3, "900 K": 7.4}, "undoped_conductivity_over_relaxation_time_by_axis_1e18_per_ohm_m_s": {"best conducting": {"300 K": 0.63, "600 K": 4.4, "900 K": 9.7}, "second": {"300 K": 0.59, "600 K": 4.2, "900 K": 9.5}, "third": {"300 K": 0.19, "600 K": 1.3, "900 K": 2.9}}, "undoped_carriers_of_each_sign_per_cm3": {"300 K": 1.5e+18, "600 K": 1.4e+19, "900 K": 4e+19}, "fermi_level_below_the_valence_band_top_eV": {"300 K": [-0.06, -0.01, 0.07, 0.26], "600 K": [-0.08, -0.07, 0.03, 0.24], "900 K": [-0.11, -0.1, -0.02, 0.21]}, "conductivity_mass_in_electron_masses": {"300 K": [0.16, 0.17, 0.21, 0.47], "600 K": [0.24, 0.25, 0.27, 0.51], "900 K": [0.34, 0.34, 0.36, 0.56]}, "seebeck_mass_in_electron_masses": {"300 K": [0.9, 0.92, 0.97, 1.1], "600 K": [0.98, 0.98, 0.99, 1.1], "900 K": [1.1, 1.1, 1.1, 1.2]}, "highest_power_factor_over_relaxation_time_1e10_W_per_m_K2_s": {"300 K": 21, "600 K": 38, "900 K": 54}, "doping_at_that_power_factor_per_cm3": {"300 K": 6e+19, "600 K": 2e+20, "900 K": 5e+20}, "seebeck_coefficient_at_that_power_factor_microvolt_per_K": {"300 K": 155, "600 K": 149, "900 K": 135}, "gap_of_these_bands_eV": 0.1}, "ground_state": {"method": "r²SCAN+rVV10", "program": "dft", "energy_above_hull_meV_per_atom": 0, "magnetic_order": "none"}, "notes_on_the_results": {"notes": ["The undoped crystal's own electrons and holes change the coefficient by 10 μV/K or more up to 10¹⁹ per cm³ at 300 K, up to 10²⁰ at 600 K and up to 10²⁰ at 900 K, and the second set's often at heavier doping and lower temperature too. Those values hang on the gap, and on giving electrons and holes the same relaxation time. r²SCAN usually makes a gap too narrow. HSE06 gives these bands a gap of 0.12 eV.", "The bands have a gap of 0.10 eV, against a gap of 0.49 eV without spin–orbit coupling. A narrow gap or an overlap can change much with the method, and these results with it.", "Within 0.3 eV of their top, the valence bands have maxima at a point near k = (0.19, 0, 0.33) (2 valleys) and at a point near k = (0.08, 0.08, −0.39) (4 valleys). Here k is in the reciprocal axes of the conventional cell. Valleys with a barrier of under 15 meV between them count as one. Where two bands cross, the interpolation can make the crossing look like a valley.", "The sums count the calculated bands' states within 1.2 eV of the band edges, with BoltzTraP2's limit on the Fermi function's argument (fd._FD_XMAX) set to 60. For the second set, our script finds the mean squared velocity at each energy in bins of 0.005 meV, on up to eight randomly shifted k-meshes.", "BoltzTraP2 interpolated the bands from 2,556 k-points that symmetry leaves distinct, and misses further points near the edges by about 1 meV. The crystal's lattice planes lie up to 10.4 Å apart, so each k-point near a band edge was put on a line of 12 across the zone, at right angles to those planes. As a check, the sums were repeated with lines of half as many, and with a Fourier series that is smoother from one line to the next, and on a coarser mesh of the interpolated bands, each time with other random shifts. That changes the given tables of Seebeck coefficients and conductivities by 2% or less, with a coefficient's size taken as at least 86 μV/K and at most 500.", "The undoped values hang on the gap, and the coefficient above all on the assumption that electrons and holes have the same relaxation time. At 300, 600 and 900 K the two sets disagree even in its sign, so the bands alone don't settle it."]}, "run_times": {"this_property": ["r²SCAN single point, 2 runs (10 atoms): 9 s (30 k-points) and 19 s (120 k-points) on 4 vCPUs (AMD EPYC).", "r²SCAN single point with band energies (10 atoms, 72 k-points, bands at 124 k-points): 15 s on 16 vCPUs (AMD EPYC).", "r²SCAN single point with band energies, 2 runs (10 atoms, 72 k-points): 15 s (bands at 11 k-points) and 20 s (bands at 33 k-points) on 4 vCPUs (AMD EPYC).", "r²SCAN+SOC single point with band energies, 14 runs (10 atoms, 60 k-points): from 26 s (bands at 39 k-points) to 3.0 min (bands at 234 k-points) on 16 vCPUs, summing to 25 min.", "BoltzTraP2, band interpolation and Boltzmann transport, 2 runs (10 atoms, 10 bands, 2,556 irreducible k-points): 1.7 to 2.4 min each on 16 vCPUs (AMD EPYC).", "BoltzTraP2, band interpolation and Boltzmann transport, 2 runs (10 atoms, 10 bands): 74 s (2,556 irreducible k-points) and 2.0 min (2,232 irreducible k-points) on 4 vCPUs (AMD EPYC).", "BoltzTraP2, band interpolation and search for valleys (10 atoms, 10 bands, 685 irreducible k-points): 17 s on 4 vCPUs (AMD EPYC).", "Together these used 8.1 vCPU-hours."]}}